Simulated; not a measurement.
{"formula": "GaCrTeO6", "space_group": "P4_2nm", "property": "effective masses", "method": {"name": "r²SCAN+U without spin–orbit coupling or phonons, as the bare bands' conductivity masses, averaged over each edge's carriers at 300 K", "program": "The DFT code and BoltzTraP2 26.3.1"}, "notes": ["A carrier's mass is the harmonic mean over directions.", "The distance to the next band is the least at one k-point, among the states within 0.1 eV of the edge.", "The masses are averaged over magnetic domains.", "The moments are held in their order, which a real crystal may have lost at 300 K. Another order, even of nearly the same energy, can halve or double a heavy mass.", "These masses can depend strongly on the U, and with the same U two codes differed by a quarter in one of our tests. Real carriers in such a crystal may hop as small polarons, which are left out.", "The remaining notes are on the crystal's structure and ground state.", "In our tests on oxides, the gap in r²SCAN with a U missed measured ones by 0.5 eV on average, and was about as often too wide as too narrow.", "r²SCAN+U can choose the wrong magnetic order, or give one to a crystal that really has none."], "caution": "Some of these results are doubtful; see the notes after them.", "values": {"electron_mass_mₑ": 0.43, "electron_density_of_states_mass_mₑ": 0.42, "effective_density_of_conduction_states_at_300_K_per_cm3": 6.8e+18, "distance_to_the_next_conduction_band_of_its_spin_eV": 0.64, "hole_mass_mₑ": 13, "hole_masses_by_direction_mₑ": {"in the ab plane": 12, "along c": 14}, "hole_density_of_states_mass_mₑ": 12, "effective_density_of_valence_states_at_300_K_per_cm3": 9.8e+20, "distance_to_the_next_valence_band_of_its_spin_eV": 0.0}, "structure": {"cell": {"a": 4.556, "c": 9.022}, "sites": [["Ga", "2a", 0, 0, 0], ["Cr", "2a", 0, 0, 0.331], ["Te", "2a", 0, 0, 0.6658], ["O", "4c", 0.1925, 0.1925, 0.829], ["O", "4c", 0.1932, 0.1932, 0.5026], ["O", "4c", 0.1992, 0.1992, 0.1644]], "relaxed_in": "r²SCAN+U (U = 1 eV on Cr)", "starting_structure": "a calculated one from the Alexandria database"}, "ground_state": {"method": "r²SCAN+U", "program": "dft", "energy_above_hull_meV_per_atom": 0, "magnetic_order": "antiferromagnetic"}, "notes_on_the_results": {"notes": ["The magnetic cell is twice as large as the crystal's primitive cell. That folds the bands, so the next band can be the same one, brought from another wavevector."], "on_the_method": {"known_error": "We have no test on magnets or on bands as narrow as its holes', whose masses depend strongly on the functional and the U, and whose real carriers often hop as small polarons."}}, "run_times": {"this_property": ["r²SCAN+U single point with band energies, 6 runs (36 atoms, 96 k-points, spin-polarised): from 39 s (bands at 5 k-points) to 4.6 min (bands at 320 k-points) on 16 vCPUs (AMD EPYC), summing to 17 min.", "BoltzTraP2, band interpolation and Boltzmann transport (36 atoms, 12 bands, 436 irreducible k-points): 20 s on 4 vCPUs (AMD EPYC).", "Together these used 4.5 vCPU-hours."]}}